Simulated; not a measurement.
{"formula": "CaRhGa3", "space_group": "I4mm", "property": "relaxed structure and formation energy", "method": {"name": "r²SCAN", "program": "dft", "known_error": "On alloys and other crystals with few anions or none in our tests, it missed measured formation enthalpies by 0.05 eV per atom and volumes by 1.5% on average. Its competing phases and elements may have used any of our builds. Put on one zero, their energies agreed within 0.13 meV per atom in nine of ten, but about one magnetic run in fifty ended in another state."}, "notes": ["A learned potential took the relaxation's first steps, and DFT finished it. No distortion of lower symmetry was looked for, except any that an order of spins or orbitals brings, so the crystal may be unstable against one.", "The hull is built from a list of measured and predicted phases of these elements, in the same method. Most of those were relaxed by a learned potential and then loosely by DFT, which in a few left the potential's cell as it was.", "In our tests the cohesive energies of 22 transition metals missed by 0.4 eV per atom on average, and a compound carries its elements' errors in proportion.", "The states at the Fermi level are averaged over about 0.1 eV.", "A label such as Ga1 counts that element's sites, in the structure's order.", "The formation energy is relative to fcc Ca, fcc Rh and α-Ga.", "Our list of phases has no other structure of this formula, so none was compared."], "values": {"formation_energy_eV_per_atom": -0.592, "energy_above_hull_meV_per_atom": 76, "cohesive_energy_eV_per_atom": 3.8, "band_gap_eV": 0.0, "states_at_fermi_level_per_eV_per_atom": 0.51, "unenhanced_sommerfeld_coefficient_mJ_per_K2_per_mol_of_atoms": 1.21, "density_g_per_cm3": 6.14, "volume_Å3_per_atom": 19.05, "magnetic_order": "none", "dimensions_of_bonding": 3, "is_polar": true, "nearest_neighbours_Å": {"Rh–Ga": 2.42, "Ca–Ga": 3.17}, "neighbours": {"Ca": "12 Ga (4 at 3.17, 4 at 3.38 and 4 at 3.42 Å) and 4 Rh at 3.29 Å", "Rh": "5 Ga (1 at 2.42 and 4 at 2.47 Å) and 4 Ca at 3.29 Å", "Ga1": "1 Rh at 2.42 Å, 4 Ga at 2.67 Å and 4 Ca at 3.17 Å", "Ga2": "2 Rh at 2.47 Å, 6 Ga (2 at 2.67 and 4 at 2.99 Å) and 4 Ca (2 at 3.38 and 2 at 3.42 Å) [distorted cuboctahedron]"}, "lowest_mixture_of_other_formulas": [{"formula": "Ca2Rh3Ga9", "space_group": "C2/c", "share_of_atoms": 0.56, "formation_energy_eV_per_atom": -0.653, "structure_is_from": "Alexandria"}, {"formula": "CaRhGa2", "space_group": "Pnma", "share_of_atoms": 0.32, "formation_energy_eV_per_atom": -0.718, "structure_is_from": "OQMD"}, {"formula": "CaGa2", "space_group": "P6_3/mmc", "share_of_atoms": 0.12, "formation_energy_eV_per_atom": -0.601, "structure_is_from": "the Materials Project"}], "energy_above_that_mixture_meV_per_atom": 76}, "structure": {"cell": {"a": 4.227, "c": 10.659}, "sites": [["Ca", "2a", 0, 0, 0], ["Rh", "2a", 0, 0, 0.3716], ["Ga", "2a", 0, 0, 0.5985], ["Ga", "4b", 0, 0.5, 0.2523]], "relaxed_in": "r²SCAN", "before_relaxation": {"source": "a calculated one from the Alexandria database", "space_group": "I4mm", "cell": {"a": 4.253, "c": 10.872}, "sites": [["Ca", "2a", 0, 0, 0], ["Rh", "2a", 0, 0, 0.3752], ["Ga", "2a", 0, 0, 0.5996], ["Ga", "4b", 0, 0.5, 0.2553]]}}, "notes_on_the_results": {"notes": ["No lower state came from starting with parallel or opposed spins."]}, "run_times": {"relaxation_and_ground_state": ["The learned potential PET-MAD, first guess at the structure, which DFT may not use (5 atoms): 11 s on 4 vCPUs (Intel Xeon).", "r²SCAN single point, 9 runs: from 10 s (5 atoms, 400 k-points, light settings) to 40 s (10 atoms, 200 k-points, spin-polarised, light settings) on 4 vCPUs (Intel Xeon), summing to 2.8 min.", "r²SCAN single point (10 atoms, 288 k-points, spin-polarised, light settings): 9 s on 16 vCPUs (AMD EPYC).", "r²SCAN relaxation, 2 runs (5 atoms): 29 s (400 k-points, 6 steps) and 36 s (864 k-points, 5 steps) on 4 vCPUs (Intel Xeon).", "r²SCAN single point with band energies (5 atoms, 512 k-points, bands at 187 k-points): 19 s on 4 vCPUs (Intel Xeon).", "Together these used 20 vCPU-minutes."]}}